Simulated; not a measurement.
{"formula": "CrNiRh", "space_group": "Imm2", "property": "electric field gradients and quadrupole couplings", "method": {"name": "r²SCAN", "program": "our DFT code", "known_error": "In our tests on 74 crystals, none a known magnet or with a U, 83 quadrupole couplings lay typically 10% from the measured ones, but small ones can be far off, and in four salts with nearly degenerate d orbitals Fe's Mössbauer splittings were mostly 1.6 to 3 times too large."}, "notes": ["The gradients are for atoms at rest. Vzz is the tensor's principal value of largest size. A coupling is the size of eQVzz/h, for the isotope's tabulated quadrupole moment Q (Stone, IAEA, INDC(NDS)-0833, 2021).", "The gradient at Ni is less sure than the known error says. In our repeats of gradients over 0.3 × 10²¹ V/m² that passed our other checks, our DFT code's and VASP's sizes differed by over a quarter at 17 of 48 sites of Ni and 12 of 44 of Ir, against 4% of all others.", "The gradients are those of the magnetic state, whose order, uneven filling of the orbitals or slight distortion can give a site a gradient or an asymmetry that the structure's symmetry forbids. Where it makes a site's atoms differ, the largest is given. An NQR line leaves out the hyperfine field of that order, which would split it.", "The remaining notes are on the crystal's structure and ground state.", "r²SCAN puts the magnetic metals Cr, Fe and Co too low in energy beside many of their compounds, so one that has been made can seem unstable, most of all where that element is among its competing phases.", "r²SCAN can give a metal moments that are too large, or that the real one lacks, and can choose the wrong order.", "r²SCAN's large moments on Cr made several metals' volumes over 5% too large in our tests."], "caution": "Some of these results are doubtful; see the notes after them.", "structure": {"cell": {"a": 2.643, "b": 3.605, "c": 7.817}, "sites": [["Cr", "2a", 0, 0, 0], ["Ni", "2a", 0, 0, 0.3362], ["Rh", "2a", 0, 0, 0.6691]], "relaxed_in": "r²SCAN", "starting_structure": "a calculated one from the Alexandria database"}, "values": {"sites": {"Cr": {"Vzz_1e21_V_per_m2": -1.53, "asymmetry": 0.52, "Vzz_axis": "along b", "isotope": "53Cr", "quadrupole_coupling_size_MHz": 5.56, "highest_NQR_line_MHz": 2.9}, "Ni": {"Vzz_1e21_V_per_m2": -0.85, "asymmetry": 0.47, "isotope": "61Ni", "quadrupole_coupling_size_MHz": 3.33, "highest_NQR_line_MHz": 1.73}, "Rh": {"Vzz_1e21_V_per_m2": 3.71, "asymmetry": 0.59}}}, "ground_state": {"method": "r²SCAN", "program": "our DFT code", "energy_above_hull_meV_per_atom": 64, "magnetic_order": "antiferromagnetic"}, "notes_on_the_results": {"notes": ["By Löwdin's projections, Cr's d orbitals hold 5.01 electrons, and dxy + dx²−y² − (dxz + dyz)/2 − dz² is −0.01, with z along the axis of Vzz. These counts move charge from anions to cations, so they compare only between sites with like neighbours, and to about 0.03 electron. A positive imbalance makes Vzz more positive, but uneven p orbitals, which aren't counted, often outweigh it.", "At Ni and Rh, a coarser mesh of k-points may change the gradient by up to a quarter, or by 0.04 × 10²¹ V/m² where it is small."]}, "run_times": {"this_property": ["Our DFT code, r²SCAN single point with electric field gradients, 2 runs (6 atoms, spin-polarised): 77 s (2,304 k-points) and 3.8 min (18×18×18 k-mesh) on 16 vCPUs (AMD EPYC).", "Our DFT code, r²SCAN single point (6 atoms, 4,096 k-points, spin-polarised): 2.2 min on 16 vCPUs (AMD EPYC).", "Together these used 1.9 vCPU-hours."]}}